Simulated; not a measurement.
{"formula": "Rb2SnI2Cl2", "space_group": "I4/mmm", "property": "Mössbauer parameters", "of": {"nucleus": "119Sn"}, "method": {"name": "r²SCAN+rVV10", "program": "dft", "known_error": "In our tests its isomer shifts missed 27 measured ones by 0.12 mm/s on average, and its splittings were typically a quarter off, and too large for tin(II)."}, "notes": ["The parameters are for atoms at rest. Velocities are for the γ ray of 23.87 keV. The splitting has the sign of eQVzz, for the excited level's tabulated quadrupole moment Q of −132 mb (Stone, IAEA, INDC(NDS)-0833, 2021).", "The isomer shift is against CaSnO₃ or SnO₂, from the density at the nucleus by a straight line that is fitted to the measured shifts of 27 sites. How well it ranks similar crystals hasn't been tested.", "Spin–orbit coupling is left out, which can move the gradients at and beside Sn and I. In our tests it moved some heavy elements' by next to nothing, and Bi's in Bi₂Se₃ by over half.", "The remaining notes are on the crystal's structure and ground state.", "The gap of a halide in r²SCAN+rVV10 is typically 25 to 35% too narrow, by our tests.", "With spin–orbit coupling a gap in r²SCAN+rVV10 is usually too narrow, so it needn't be nearer the real one than the gap without."], "values": {"sites": {"Sn": {"isomer_shift_mm_per_s": 4.15, "quadrupole_splitting_mm_per_s": 0.39, "Vzz_1e21_V_per_m2": -4.76, "asymmetry": 0, "Vzz_axis": "along c"}}}, "structure": {"cell": {"a": 5.48, "c": 18.259}, "sites": [["Rb", "4e", 0, 0, 0.3716], ["Sn", "2a", 0, 0, 0], ["I", "4e", 0, 0, 0.1721], ["Cl", "4c", 0, 0.5, 0]], "relaxed_in": "r²SCAN+rVV10", "starting_structure": "a calculated one, made by putting other elements into a structure from the Materials Project or the Crystallography Open Database and relaxing it with the learned potential PET-OMat"}, "ground_state": {"method": "r²SCAN+rVV10", "program": "dft", "energy_above_hull_meV_per_atom": 32, "magnetic_order": "none"}, "notes_on_the_results": {"notes": ["By Löwdin's projections, Sn's valence shell holds 1.91 s and 1.55 p electrons, of which the p orbital along the axis of Vzz holds 0.58 electrons, and the two across it 0.48 each on average. These counts move charge from anions to cations, so they compare only between sites with like neighbours, and to about 0.03 electron. In our tests an imbalance of under 0.2 electron followed the gradient poorly. In a few test crystals an s electron was worth about +3.6 mm/s of shift, and a p electron −0.4."]}, "run_times": {"this_property": ["r²SCAN+rVV10 single point with electric field gradients (7 atoms, 147 k-points): 11 s on 4 vCPUs (AMD EPYC).", "r²SCAN+rVV10 single point (7 atoms, 147 k-points): 9 s on 4 vCPUs (AMD EPYC).", "Together these used 80 vCPU-seconds."]}}